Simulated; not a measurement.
{"formula": "Co3PdSb12", "space_group": "R-3", "property": "magnetic ground state among collinear orders", "method": {"name": "r²SCAN", "program": "dft", "known_error": "On metals of V to Ni other than oxides and halides in our tests, it told rightly whether a magnet has a net moment or is an antiferromagnet in 82 of 96, made strong magnets' net moments 14% too large on average, and gave moments to 13 of 22 that have no magnetic order. Its competing phases and elements may have used any of our builds. Put on one zero, their energies agreed within 0.13 meV per atom in nine of ten, but about one magnetic run in fifty ended in another state."}, "notes": ["The moments are spins alone, and a site's is that within a sphere whose radius is about 0.4 of its atom's shortest bond.", "The values with spin–orbit coupling rest on a further run, with no atom moved and the spins started along c. All the others leave it out.", "The polarisation is averaged over about 0.1 eV.", "Moments that are too large can reverse the polarisation's sign, as they do in iron.", "r²SCAN puts the magnetic metals Cr, Fe and Co too low in energy beside many of their compounds, so one that has been made can seem unstable, most of all where that element is among its competing phases.", "In our tests r²SCAN made most magnetic metals' net moments too large, a few by over half. A weak moment can be several times too large, and even a large one may not be real."], "caution": "Some of these results are doubtful; see the notes after them.", "structure": {"cell": {"a": 12.997, "c": 7.905}, "sites": [["Co", "9d", 0.5, 0, 0.5], ["Pd", "3b", 0, 0, 0.5], ["Sb", "18f", 0.0067, 0.1783, 0.3246], ["Sb", "18f", 0.0577, 0.7832, 0.116]], "relaxed_in": "r²SCAN", "starting_structure": "a calculated one, made by putting other elements into a structure from the Materials Project or the Crystallography Open Database and relaxing it with the learned potential PET-OMat"}, "values": {"magnetic_order": "ferromagnetic", "kind_of_order_is_decided_in_this_method": true, "net_moment_μB_per_formula_unit": 0.83, "magnetisation_T": 0.025, "site_moments_μB": {"Co": 0.31, "Pd": 0.05}, "spin_polarisation_at_fermi_level_percent": 43, "with_spin_orbit": {"sizes_of_spin_moments_μB": {"Co": 0.31}, "net_spin_moment_μB_per_formula_unit": 0.81}, "without_it_on_the_same_k_points": {"sizes_of_spin_moments_μB": {"Co": 0.31}, "net_spin_moment_μB_per_formula_unit": 0.81}, "list_of_orders": [{"order": "parallel spins", "energy_meV_per_magnetic_atom": 0}, {"order": "no moments", "energy_meV_per_magnetic_atom": 5.0}]}, "ground_state": {"method": "r²SCAN", "program": "dft", "energy_above_hull_meV_per_atom": 15}, "notes_on_the_results": {"notes": ["By their coarse meshes of k-points, the list's energies can be several meV off.", "DFT often gives a metal weak moments that the real one lacks, so this one's may not be real.", "This is the lowest state found from eight collinear starts. The list's distances and energies, per Co, are from rougher runs with fewer k-points, on the structure relaxed from parallel spins. With the full k-points, and relaxed only where that promised a gain, the best other state lies 5.3 meV per Co higher.", "It isn't a half-metal: the minority spin has a gap of 0.16 eV, but the Fermi level lies 0.17 eV above it."]}}